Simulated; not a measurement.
{"formula": "Sr2CuAu2", "space_group": "Immm", "property": "electric field gradients and quadrupole couplings", "method": {"name": "r²SCAN", "program": "dft", "known_error": "These runs use's own PAW data, which differ from the ground state's."}, "notes": ["The gradients are for atoms at rest. Vzz is the tensor's principal value of largest size. A coupling is the size of eQVzz/h, for the isotope's tabulated quadrupole moment Q (Stone, IAEA, INDC(NDS)-0833, 2021).", "Spin–orbit coupling is left out, which can move the gradients at and beside Au. In our tests it moved some heavy elements' by next to nothing, and Bi's in Bi₂Se₃ by over half."], "caution": "Some of these results are doubtful; see the notes after them.", "values": {"sites": {"Sr": {"Vzz_1e21_V_per_m2": -2.65, "asymmetry": 0.57, "isotope": "87Sr", "quadrupole_coupling_size_MHz": 19.6, "highest_NQR_line_MHz": 3.17}, "Cu": {"Vzz_1e21_V_per_m2": 4.77, "asymmetry": 0.12, "isotope": "63Cu", "quadrupole_coupling_size_MHz": 25.4, "highest_NQR_line_MHz": 12.7}, "Au": {"Vzz_1e21_V_per_m2": 26.1, "asymmetry": 0.15, "Vzz_axis": "along c", "isotope": "197Au", "quadrupole_coupling_size_MHz": 345, "highest_NQR_line_MHz": 173}}}, "structure": {"cell": {"a": 4.309, "b": 6.373, "c": 9.239}, "sites": [["Sr", "4i", 0, 0, 0.3033], ["Cu", "2b", 0, 0.5, 0.5], ["Au", "4g", 0, 0.2442, 0]], "relaxed_in": "r²SCAN", "starting_structure": "a calculated one from the Open Quantum Materials Database"}, "ground_state": {"method": "r²SCAN", "program": "dft", "energy_above_hull_meV_per_atom": 113, "magnetic_order": "none"}, "notes_on_the_results": {"notes": ["By Löwdin's projections in the DFT code, Au's d orbitals hold 9.70 electrons, and dxy + dx²−y² − (dxz + dyz)/2 − dz² is +0.02, with z along the axis of Vzz. These counts move charge from anions to cations, so they compare only between sites with like neighbours, and to about 0.03 electron. A positive imbalance makes Vzz more positive, but uneven p orbitals, which aren't counted, often outweigh it.", "The gradient at Au is less sure than the known error says. Those of linear gold(I) were 11 to 38% too small, and those of square-planar gold(III) up to 1.9 mm/s off, most of all where the measured one is near zero.", "At Sr and Cu, a coarser mesh of k-points may change the gradient by up to a quarter, or by 0.04 × 10²¹ V/m² where it is small."]}, "run_times": {"this_property": ["r²SCAN single point with electric field gradients (5 atoms, 3,200 k-points): 2.0 min on 4 vCPUs (Intel Xeon).", "r²SCAN single point with electric field gradients on a coarser k-mesh as a check (5 atoms, 1,536 k-points): 20 s on 4 vCPUs (Intel Xeon).", "r²SCAN single point (5 atoms, 768 k-points): 41 s on 4 vCPUs (Intel Xeon).", "Together these used 12 vCPU-minutes."]}}